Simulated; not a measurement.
{"formula": "C20H14N2O2", "space_group": "P-1", "property": "point defect", "of": {"defect": "O vacancy", "site": ["O", "2i", 0.4048, 0.9165, 0.674]}, "method": {"name": "DD-RSH-CAM supercell at one k-point, with the atoms held where r²SCAN+rVV10 left them after a search in PBEsol, and corrected for its size", "program": "VASP 6.6.1, with our DFT code for the band gap and the permittivities, and pydefect 0.10.1 for the correction", "known_error": "Seven anion vacancies' levels were 0.2 eV from measured ones on average."}, "notes": ["Only the nearest neighbours are listed, so longer bonds may be left out.", "In our tests on nine oxides of Zn, Cd or main-group metals, DD-RSH-CAM's gap was always wider than the measured one, by 0.7 eV on average. So this gap may be too wide, and levels may lie nearer one edge or both than is given."], "caution": "Some of these results are doubtful; see the notes after them.", "values": {"host_band_gap_eV": 3.75, "stable_charges": [0], "transition_levels": []}, "structure": {"cell": {"a": 5.79, "b": 8.641, "c": 14.872, "alpha": 74.18, "beta": 80.84, "gamma": 81.81}, "sites": [["C", "2i", 0.0065, 0.2433, 0.3173], ["C", "2i", 0.0254, 0.8387, 0.7533], ["C", "2i", 0.0552, 0.7647, 0.5233], ["C", "2i", 0.0635, 0.0219, 0.8786], ["C", "2i", 0.0952, 0.2975, 0.6312], ["C", "2i", 0.1114, 0.778, 0.358], ["C", "2i", 0.1157, 0.505, 0.1361], ["C", "2i", 0.1424, 0.0494, 0.1144], ["C", "2i", 0.148, 0.3171, 0.465], ["C", "2i", 0.1588, 0.1403, 0.1761], ["C", "2i", 0.173, 0.361, 0.3027], ["C", "2i", 0.1853, 0.8109, 0.4336], ["C", "2i", 0.1838, 0.6095, 0.0504], ["C", "2i", 0.2246, 0.3434, 0.5443], ["C", "2i", 0.2288, 0.9181, 0.7445], ["C", "2i", 0.251, 0.4678, 0.2112], ["C", "2i", 0.2479, 1.005, 0.8093], ["C", "2i", 0.3926, 0.6803, 0.0374], ["C", "2i", 0.4557, 0.548, 0.1982], ["C", "2i", 0.4736, 0.3493, 0.8894], ["H", "2i", 0.0478, 0.5481, 0.8533], ["H", "2i", 0.0757, 0.095, 0.9261], ["H", "2i", 0.0748, 0.6371, -0.0059], ["H", "2i", 0.1509, 0.3216, 0.6918], ["H", "2i", 0.2103, 0.8127, 0.2886], ["H", "2i", 0.2901, 0.0308, 0.0623], ["H", "2i", 0.3198, 0.1931, 0.1723], ["H", "2i", 0.3393, 0.8742, 0.4252], ["H", "2i", 0.3132, 0.293, 0.8974], ["H", "2i", 0.3393, 0.8782, 0.6265], ["H", "2i", 0.3814, 0.4043, 0.5348], ["H", "2i", 0.4048, 0.0656, 0.8002], ["H", "2i", 0.4481, 0.7608, 0.9699], ["H", "2i", 0.5105, 0.5276, 0.6731], ["O", "2i", 0.4129, 0.4714, 0.7319], ["O", "2i", 0.4048, 0.9165, 0.674], ["N", "2i", 0.1132, 0.805, 0.5981], ["N", "2i", 0.2521, 0.3814, 0.3771]], "relaxed_in": "r²SCAN+rVV10", "starting_structure": "a measured one from the Crystallography Open Database"}, "ground_state": {"method": "r²SCAN+rVV10", "program": "our DFT code", "energy_above_hull_meV_per_atom": 206, "magnetic_order": "none"}, "notes_on_the_results": {"notes": ["Charges from +2 to −2 were calculated, in a supercell of 152 atoms whose images lie 9.7 Å apart. There, at one mean-value k-point, away from Γ, VASP relaxed eight defect structures with PBEsol, and then, with r²SCAN+rVV10, the best at each charge that the defect held. A relaxation stops, often at its first step in the second functional, once it is predicted to gain under 4 meV more in the first or 8 meV in the second, and that gain is counted. One that runs out of steps may have up to 50 meV left. The size correction (after Kumagai and Oba) uses a static permittivity of 2.7 to 4.7 by axis. Of two sites it is on the one that is lowest at a charge of 0, by 0.01 eV in PBEsol. Its other charges were started only there, and on another site its levels may differ.", "VASP then ran DD-RSH-CAM on one of the defect's structures and on the perfect cell, with the atoms held. Those are the states that were stable in r²SCAN or might become so, and the hybrid hasn't tested any other charge. The valence-band top is the perfect cell's highest level, moved by r²SCAN's step from its k-point to the true top, and the gap of 3.8 eV is DD-RSH-CAM's by our DFT code. DD-RSH-CAM's share of exact exchange falls from 100% at short range to 29% at long range, which is the inverse of the crystal's electronic permittivity, and is half way between at 0.4 Å.", "The defect is neutral at every Fermi level, with no level found in the gap. No positive state was found to be stable in the gap. No negative state was found to be stable in the gap.", "Counting from the valence-band top, the study from r²SCAN+rVV10's energies, in HSE06's gap of 2.6 eV, has no level in the gap.", "At a charge of 0, one H atom nearby moves 1.2 Å, into the empty site, and then has 1 C at 1.08 Å.", "At a charge of 0, DD-RSH-CAM leaves a force of 1.0 eV/Å, net of any in the perfect cell, on an atom, so that state might gain up to some tenths of an eV by relaxing.", "The remaining notes are on the crystal's structure and ground state.", "In our tests on crystals of molecules, so narrow a gap in r²SCAN+rVV10 was typically 25 to 40% narrower than HSE06's, which may itself be too narrow."]}, "run_times": {"this_property": ["Our DFT code, r²SCAN DFPT permittivity and Born charges with their ground state (76 atoms, 24 k-points, further k-points of its own for the field's response): 64 s on 16 vCPUs (Intel Xeon).", "Our DFT code, RPA@r²SCAN dielectric matrix at one q-point with its ground state (76 atoms, 2 k-points, 2,932 empty bands, 100 eV screening cutoff): 5.4 min on 16 vCPUs (Intel Xeon).", "Our DFT code, DD-RSH-CAM single point (76 atoms, 18 k-points): 6.7 min on 32 vCPUs (Intel Xeon).", "Our DFT code, DD-RSH-CAM's screened stand-in single point with band energies (76 atoms, 18 k-points, bands at 4 k-points): 8.6 min on 32 vCPUs (AMD EPYC).", "Our DFT code, r²SCAN single point, 2 runs (76 atoms): 13 s (18 k-points) and 25 s (64 k-points) on 16 vCPUs (Intel Xeon).", "Our DFT code, r²SCAN single point with band energies, 3 runs (76 atoms): from 19 s (30 k-points, bands at 4 k-points) to 38 s (18 k-points, bands at 70 k-points) on 16 vCPUs (Intel Xeon), summing to 79 s.", "Our DFT code, HSE06 single point with band energies (76 atoms, 18 k-points, bands at 4 k-points): 6.3 min on 32 vCPUs (Intel Xeon).", "Our DFT code, r²SCAN DFPT Γ-point phonons, permittivity and Born charges with their ground state (76 atoms, 24 k-points, further k-points of its own for the field's response): 4.9 min on 16 vCPUs (Intel Xeon).", "pydefect, finite-size charge corrections, 6 runs: 2 to 3 s each on 4 vCPUs (Intel Xeon), summing to 13 s.", "Its runs, timed or not, include those on the perfect crystal, and the semilocal search for the defect's structures."]}}